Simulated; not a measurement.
{"formula": "BaSr9Ca2", "space_group": "P4/mmm", "property": "relaxed structure and formation energy", "method": {"name": "r²SCAN", "program": "dft", "known_error": "On alloys and other crystals with few anions or none in our tests, it missed measured formation enthalpies by 0.05 eV per atom and volumes by 1.5% on average. Its competing phases and elements may have used any of our builds. Put on one zero, their energies agreed within 0.13 meV per atom in nine of ten, but about one magnetic run in fifty ended in another state."}, "notes": ["A learned potential took the relaxation's first steps, and DFT finished it. No distortion of lower symmetry was looked for, except any that an order of spins or orbitals brings, so the crystal may be unstable against one.", "The hull is built from a list of measured and predicted phases of these elements, in the same method. Most of those were relaxed by a learned potential and then loosely by DFT, which in a few left the potential's cell as it was.", "The states at the Fermi level are averaged over about 0.1 eV.", "A label such as Sr1 counts that element's sites, in the structure's order.", "The formation energy is relative to bcc Ba, fcc Sr (ferromagnetic in r²SCAN, unlike the real metal; the moments lower that metal by about 8 meV per Sr atom) and fcc Ca.", "Our list of phases has no other structure of this formula, so none was compared."], "caution": "Some of these results are doubtful; see the notes after them.", "values": {"formation_energy_eV_per_atom": 0.015, "energy_above_hull_meV_per_atom": 25, "cohesive_energy_eV_per_atom": 1.85, "band_gap_eV": 0.0, "states_at_fermi_level_per_eV_per_atom": 0.78, "unenhanced_sommerfeld_coefficient_mJ_per_K2_per_mol_of_atoms": 1.85, "density_g_per_cm3": 2.5, "volume_Å3_per_atom": 55.59, "magnetic_order": "ferromagnetic", "kind_of_order_is_decided_in_this_method": false, "net_moment_μB_per_formula_unit": 2.1, "dimensions_of_bonding": 3, "is_polar": false, "nearest_neighbours_Å": {"Sr–Ca": 4.21, "Sr–Sr": 4.21, "Ba–Sr": 4.28}, "neighbours": {"Ba": "12 Sr (4 at 4.28 and 8 at 4.42 Å) [cuboctahedron]", "Sr1": "4 Ba at 4.28 Å and 8 Sr at 4.42 Å [cuboctahedron]", "Sr2": "8 Sr (4 at 4.21 and 4 at 4.28 Å) and 4 Ca at 4.22 Å [cuboctahedron]", "Sr3": "8 Sr (4 at 4.21 and 4 at 4.23 Å) and 4 Ca at 4.28 Å [cuboctahedron]", "Sr4": "2 Ca at 4.21 Å, 8 Sr (2 at 4.23, 4 at 4.28 and 2 at 4.42 Å) and 2 Ba at 4.42 Å [cuboctahedron]", "Ca": "12 Sr (4 at 4.21, 4 at 4.22 and 4 at 4.28 Å) [cuboctahedron]"}, "lowest_mixture_of_other_formulas": [{"formula": "Sr2Ca", "space_group": "P-3m1", "share_of_atoms": 0.5, "formation_energy_eV_per_atom": -0.01, "structure_is_from": "our own calculations"}, {"formula": "BaSr17", "space_group": "C2/m", "share_of_atoms": 0.375, "formation_energy_eV_per_atom": -0.006, "structure_is_by_analogy": true}, {"formula": "BaSr", "space_group": "C2/m", "share_of_atoms": 0.125, "formation_energy_eV_per_atom": -0.016, "structure_is_by_analogy": true}], "energy_above_that_mixture_meV_per_atom": 25}, "structure": {"cell": {"a": 6.057, "c": 18.186}, "sites": [["Ba", "1a", 0, 0, 0], ["Sr", "1c", 0.5, 0.5, 0], ["Sr", "2e", 0, 0.5, 0.5], ["Sr", "2h", 0.5, 0.5, 0.3393], ["Sr", "4i", 0, 0.5, 0.1771], ["Ca", "2g", 0, 0, 0.3383]], "relaxed_in": "r²SCAN", "before_relaxation": {"source": "a calculated one from the Alexandria database", "space_group": "P4/mmm", "cell": {"a": 5.987, "c": 17.841}, "sites": [["Ba", "1a", 0, 0, 0], ["Sr", "1c", 0.5, 0.5, 0], ["Sr", "2e", 0, 0.5, 0.5], ["Sr", "2h", 0.5, 0.5, 0.3388], ["Sr", "4i", 0, 0.5, 0.1762], ["Ca", "2g", 0, 0, 0.3379]]}}, "notes_on_the_results": {"notes": ["The relaxed crystal is itself among the listed phases, one from Alexandria.", "The magnetic order is undecided, since the lowest states are too close to rank with confidence. DFT often gives a metal weak moments that the real one lacks, so this one's may not be real."]}, "run_times": {"relaxation_and_ground_state": ["The learned potential PET-MAD, first guess at the structure, which DFT may not use (12 atoms): 9 s on 4 vCPUs (AMD EPYC).", "r²SCAN single point, 10 runs (12 atoms): from 15 s (50 k-points, light settings) to 3.2 min (50 k-points, spin-polarised, light settings) on 4 vCPUs (AMD EPYC), summing to 14 min.", "r²SCAN relaxation, 5 runs (12 atoms): from 13 s (64 k-points, 6 steps) to 81 s (64 k-points, spin-polarised, 7 steps) on 16 vCPUs (AMD EPYC), summing to 3.0 min.", "r²SCAN single point with band energies (12 atoms, 128 k-points, bands at 61 k-points, spin-polarised): 72 s on 16 vCPUs (AMD EPYC).", "Together these used 2.0 vCPU-hours."]}}